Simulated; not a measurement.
{"formula": "Co3InSnS2", "space_group": "R-3m", "property": "point defect", "of": {"defect": "N on S's site"}, "method": {"name": "HSE06 supercell at one k-point, with the atoms held where r²SCAN left them after a search in PBEsol, and corrected for its size", "program": "VASP 6.6.1, with our DFT code for the band gap and the permittivities, and pydefect 0.10.1 for the correction", "known_error": "Only two deep acceptors' levels were checked, which were 0.06 and 0.13 eV deeper than measured."}, "notes": ["Charges from +1 to −1 were calculated, in a supercell of 56 atoms whose images lie 10.5 Å apart. There, at one mean-value k-point, away from Γ, VASP relaxed nine defect structures with PBEsol, and then, with r²SCAN, the best at each charge that the defect held. A relaxation stops, often at its first step in the second functional, once it is predicted to gain under 4 meV more in the first or 8 meV in the second, and that gain is counted. One that runs out of steps may have up to 50 meV left. The size correction (after Kumagai and Oba) uses a static permittivity of 51 to 52 by axis.", "VASP then ran HSE06 on three of the defect's structures and on the perfect cell, with the atoms held. Those are the states that were stable in r²SCAN or might become so, and the hybrid hasn't tested any other charge. The valence-band top is the perfect cell's highest level, moved by r²SCAN's step from its k-point to the true top, and the gap of 0.7 eV is HSE06's by our DFT code. These values leave out spin–orbit coupling, which hardly changes the ground state's gap.", "The remaining notes are on the crystal's structure and ground state.", "r²SCAN puts the magnetic metals Cr, Fe and Co too low in energy beside many of their compounds, so this crystal's energy above the hull may be too high."], "caution": "Some of these results are doubtful; see the notes after them.", "values": {}, "structure": {"cell": {"a": 5.252, "c": 13.528}, "sites": [["Co", "9d", 0.5, 0, 0.5], ["In", "3a", 0, 0, 0], ["Sn", "3b", 0, 0, 0.5], ["S", "6c", 0, 0, 0.279]], "relaxed_in": "r²SCAN", "starting_structure": "a calculated one from the Materials Project"}, "ground_state": {"method": "r²SCAN", "program": "our DFT code", "energy_above_hull_meV_per_atom": 34, "magnetic_order": "none"}, "notes_on_the_results": {"notes": ["Its levels in HSE06 aren't settled, since not every run finished soundly.", "Counting from the valence-band top, the study from r²SCAN's energies, in the same gap, has (+1/0) at 0.23 eV; (0/−1) at 0.47 eV.", "These further numbers aren't settled. By HSE06's own states, at +1 and −1, (+1/−1) lies 0.32 eV below the conduction-band bottom.", "The remaining notes are on the crystal's structure and ground state.", "In r²SCAN, a gap as narrow as this crystal's is often half the real one, or less."]}, "run_times": {"this_property": ["Our DFT code, r²SCAN single point (7 atoms, 108 k-points): 7 s on 4 vCPUs (AMD EPYC).", "Our DFT code, HSE06 single point with band energies, 2 runs (7 atoms, 5×5×5 k-mesh): 35 s (bands at 3 k-points) and 49 s (bands at 5 k-points) on 16 vCPUs (AMD EPYC).", "Our DFT code, HSE06 single point (7 atoms, 5×5×5 k-mesh): 21 s on 16 vCPUs (AMD EPYC).", "Our DFT code, r²SCAN single point with band energies (7 atoms, 6×6×6 k-mesh, bands at 4 k-points): 7 s on 4 vCPUs (AMD EPYC).", "Our DFT code, r²SCAN DFPT Γ-point phonons, permittivity and Born charges with their ground state (7 atoms, 7×7×7 k-mesh, further k-points of its own for the field's response): 45 s on 16 vCPUs (AMD EPYC).", "pydefect, finite-size charge corrections, 10 runs: 2 to 3 s each on 4 vCPUs, summing to 23 s.", "Its runs, timed or not, include those on the perfect crystal, and the semilocal search for the defect's structures."]}}